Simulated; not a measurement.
{"formula": "PrB2C2", "space_group": "P4/mbm", "property": "electron–phonon coupling and superconductivity", "method": {"name": "Harmonic phonons and their coupling to the electrons by linear response in r²SCAN, without spin–orbit coupling, and then the isotropic Eliashberg equations, with an assumed μ* of 0.13, the conventional value (arXiv:cond-mat/9604124), which we take at the phonons' root mean square energy", "program": "our DFT code", "known_error": "In our tests on 39 superconductors it gave 0.3 to 5.5 times the measured transition temperature, and typically 1.3 times, on 20 its λ was typically 1.5 times the value inferred from experiment, and a few metals that hardly superconduct, or don't, got transitions of up to 12 K, but no crystal in those tests has 4f moments."}, "notes": ["The mesh of phonons stands for a supercell 12 Å wide. The electrons' smearing of 0.4 eV, with which the phonons were calculated, can hide a weak charge-density wave. For the sums over the Fermi surface, the phonons and their coupling were interpolated onto a much denser mesh.", "The 4f moments of Pr, which would break the pairs and could remove any transition, are left out.", "Our own script gets the gap at 0 K, which is Δ and not 2Δ, from the isotropic transition by Mitrović's fit, the coherence length from that gap, and the penetration depth from λ and the plasma energy, as means over directions for a crystal without defects.", "The remaining notes are on the crystal's structure and ground state.", "Pr is calculated as trivalent, with its 4f electrons held in the core, so their moment and levels are left out. Its PAW file is pslibrary's, regenerated with an added f projector that was set by agreement with VASP."], "values": {"electron_phonon_coupling_lambda": 0.43, "lambda_by_the_element_that_moves": {"Pr": 0.14, "B": 0.16, "C": 0.13}, "three_lowest_branches_share_of_lambda_percent": 12, "most_strongly_coupled_share_of_the_zone_that_gives_half_of_lambda_percent": 44, "superconducting_temperature_without_4f_moments_K": 0.97, "superconducting_temperature_at_other_mu_star_without_4f_moments_K": {"0.10": 2.1, "0.16": 0.38}, "superconducting_temperature_anisotropic_without_4f_moments_K": 1.1, "superconducting_temperature_by_mcmillans_formula_without_4f_moments_K": 1.2, "superconducting_temperature_by_allen_and_dynes_formula_without_4f_moments_K": 1.3, "superconducting_gap_without_4f_moments_meV": 0.15, "gap_spread_without_4f_moments_percent": 43, "london_penetration_depth_without_4f_moments_nm": 46, "coherence_length_without_4f_moments_nm": 770, "sommerfeld_coefficient_with_phonon_enhancement_mJ_per_K2_per_mol_of_formula_units": 3.1, "states_of_both_spins_at_fermi_level_per_eV_per_atom": 0.19, "plasma_energy_eV": 5.1, "root_mean_square_fermi_speed_1e6_m_per_s": 0.78, "coupling_weighted_logarithmic_mean_phonon_energy_meV": 37, "coupling_weighted_root_mean_square_phonon_energy_meV": 56, "lambda_times_mean_square_phonon_energy_meV2": 1300, "phonon_energy_below_which_half_of_lambda_lies_meV": 36, "highest_phonon_energy_meV": 160}, "structure": {"cell": {"a": 5.39, "c": 3.897}, "sites": [["Pr", "2a", 0, 0, 0], ["B", "4h", 0.138, 0.638, 0.5], ["C", "4h", 0.3393, 0.8393, 0.5]], "relaxed_in": "r²SCAN", "starting_structure": "a measured one from the Crystallography Open Database"}, "ground_state": {"method": "r²SCAN", "program": "our DFT code", "energy_above_hull_meV_per_atom": 0, "magnetic_order_without_4f_moments": "none"}, "notes_on_the_results": {"notes": ["The anisotropic transition temperature is from equations that let the gap vary over the Fermi surface, and follow the density of states away from the Fermi level. At a quarter of that temperature, the middle 90% of the states at the Fermi level have gaps of 0.13 to 0.21 meV, a spread of 43% of their mean.", "With an eighth of the points on the mesh for the Fermi surface, λ comes out within 1%, and the transition within 0.1 K. The full mesh's density of states is within 3% of the converged one. The phonons' own mesh wasn't refined. The phonons were calculated directly at none of the wavevectors that would double the primitive cell, so an instability there could be missed."]}, "run_times": {"this_property": ["Our DFT code, r²SCAN single point, 2 runs (10 atoms): 6 s (72 k-points) and 11 s (784 k-points) on 4 vCPUs (AMD EPYC).", "Our DFT code, r²SCAN relaxation (10 atoms, 320 k-points, 3 steps): 10 s on 4 vCPUs (AMD EPYC).", "Our DFT code, r²SCAN DFPT electron–phonon coupling with its ground state, Boltzmann resistivity and Eliashberg equations (10 atoms, 9×9×9 k-mesh, 3×3×3 q-mesh, 22×22×22 fine k- and q-mesh): 7.6 min on 60 vCPUs (Intel Xeon).", "Together these used 7.6 vCPU-hours."]}}